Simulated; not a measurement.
{"formula": "NbPt12Sn3", "space_group": "P4/mmm", "property": "Mössbauer parameters", "of": {"nucleus": "119Sn"}, "method": {"name": "r²SCAN", "program": "dft", "known_error": "In our tests its isomer shifts missed 27 measured ones by 0.12 mm/s on average, and its splittings were typically a quarter off, and too large for tin(II)."}, "notes": ["The parameters are for atoms at rest. Velocities are for the γ ray of 23.87 keV. The splitting has the sign of eQVzz, for the excited level's tabulated quadrupole moment Q of −132 mb (Stone, IAEA, INDC(NDS)-0833, 2021). A site's number counts its element's sites in the structure's order.", "The isomer shift is against CaSnO₃ or SnO₂, from the density at the nucleus by a straight line that is fitted to the measured shifts of 27 sites. How well it ranks similar crystals hasn't been tested.", "Spin–orbit coupling is left out, which can move the gradients at and beside Pt and Sn. In our tests it moved some heavy elements' by next to nothing, and Bi's in Bi₂Se₃ by over half."], "caution": "Some of these results are doubtful; see the notes after them.", "structure": {"cell": {"a": 4.006, "c": 16.13}, "sites": [["Nb", "1a", 0, 0, 0], ["Pt", "1c", 0.5, 0.5, 0], ["Pt", "1d", 0.5, 0.5, 0.5], ["Pt", "2h", 0.5, 0.5, 0.2458], ["Pt", "4i", 0, 0.5, 0.1184], ["Pt", "4i", 0, 0.5, 0.374], ["Sn", "1b", 0, 0, 0.5], ["Sn", "2g", 0, 0, 0.2518]], "relaxed_in": "r²SCAN", "starting_structure": "a calculated one from the Alexandria database"}, "values": {"sites": {"Sn1": {"isomer_shift_mm_per_s": 1.37, "quadrupole_splitting_mm_per_s": -0.03}, "Sn2": {"isomer_shift_mm_per_s": 1.38, "quadrupole_splitting_mm_per_s": -0.15, "Vzz_1e21_V_per_m2": 1.82, "asymmetry": 0, "Vzz_axis": "along c"}}, "mean_isomer_shift_mm_per_s": 1.37}, "ground_state": {"method": "r²SCAN", "program": "dft", "energy_above_hull_meV_per_atom": 13, "magnetic_order": "none"}, "notes_on_the_results": {"notes": ["At Sn1, a coarser mesh of k-points changes the quadrupole splitting by 0.02 mm/s.", "So its gradient, in 10²¹ V/m², isn't given as a value: Vzz = +0.32 along c and η = 0.", "By Löwdin's projections, Sn1's valence shell holds 1.43 s and 2.58 p electrons, of which the p orbital along the axis of Vzz holds 0.87 electrons, and the two across it 0.86 each on average; Sn2's valence shell holds 1.43 s and 2.63 p electrons, of which the p orbital along the axis of Vzz holds 0.88 electrons, and the two across it 0.88 each on average. These counts move charge from anions to cations, so they compare only between sites with like neighbours, and to about 0.03 electron. In our tests an imbalance of under 0.2 electron followed the gradient poorly. In a few test crystals an s electron was worth about +3.6 mm/s of shift, and a p electron −0.4."]}, "run_times": {"this_property": ["r²SCAN single point with electric field gradients (16 atoms, 726 k-points): 25 s on 16 vCPUs (Intel Xeon).", "r²SCAN single point with electric field gradients (16 atoms, 324 k-points): 46 s on 4 vCPUs (Intel Xeon).", "r²SCAN single point (16 atoms, 864 k-points): 16 s on 16 vCPUs (AMD EPYC).", "Together these used 14 vCPU-minutes."]}}